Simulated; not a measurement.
{"formula": "LaScZn10", "space_group": "Pmmm", "property": "orbital make-up of the electronic states", "method": {"name": "r²SCAN, with Löwdin's projections of the states", "program": "our DFT code", "known_error": "In our tests on 61 crystals, our DFT code and VASP agreed within 0.05 eV on a centre and 1 point on a share nine times in ten, but another choice of orbitals often changes a share by 10 to 60% of itself, and typically moves a centre by 0.1 eV, or by 0.3 for an early metal's d and 0.7 for a metal's p."}, "notes": ["Our DFT code projects the states on free atoms' orbitals, made orthogonal by Löwdin's method, and our own script averages over energy, so counts and shares are approximate.", "A shell's centre is the mean energy of the middle 80% of its filled states, over all its element's atoms, and its marks are the means around their 10% and 90% points. Its count includes its share of the bonds, so a formally empty shell has one too.", "In our tests against measurement (in arXiv:1505.05245 and arXiv:2007.11150), r²SCAN put the d states of Zn and Cd 1.6 to 3.2 eV too high.", "Energies are from the Fermi level, and states are counted down to −12 eV, or −17 for La 5d, Sc 3d and Zn 3d. A shell may have gaps between its marks, so its centre is a mean and needn't be a level. Weight in a distant band can pull a mark far out, and the centre too.", "Densities of states are of both spins, and are converged to about 5%, except beside narrow peaks and in dips. Those at the Fermi level are averaged over about 0.1 eV, so beside a steep edge they take in its tail.", "The d shells of La and Sc are wide enough to take in part of the neighbours' states, so their weight in the filled states and at the Fermi level can be too high.", "The f shell of La is empty in the free atom, so its count is mixed in from other states, and its weight in the filled states and at the Fermi level depends much on the projection."], "caution": "Some of these results are doubtful; see the notes after them.", "values": {"filled_shells": {"La 5d": {"electrons_per_atom": 3.2, "centre_eV": -2.15, "lower_mark_eV": -6.8, "upper_mark_eV": -0.4}, "La 4f": {"electrons_per_atom": 0.2, "centre_eV": -1.68, "lower_mark_eV": -6.1, "upper_mark_eV": -0.2}, "Sc 3d": {"electrons_per_atom": 2.2, "centre_eV": -1.64, "lower_mark_eV": -5.8, "upper_mark_eV": -0.2}, "Zn 3d": {"electrons_per_atom": 10.0, "centre_eV": -7.73, "lower_mark_eV": -8.4, "upper_mark_eV": -7.2}}, "states_at_the_fermi_level_per_eV_per_atom": 0.33, "mean_states_per_eV_per_atom_in_ranges_from_the_fermi_level": {"−1.5 to 0 eV": 0.4, "−0.3 to 0 eV": 0.35, "0 to 0.3 eV": 0.34, "0 to 1.5 eV": 0.39}, "shares_at_the_fermi_level_percent": {"Sc 3d": 26, "La 5d": 21, "La 4f": 2, "Zn 3d": 2, "the rest": 49}, "states_at_the_fermi_level_per_eV_per_atom_of_its_element": {"La 5d": 0.84, "La 4f": 0.082, "Sc 3d": 1.03, "Zn 3d": 0.007}}, "structure": {"cell": {"a": 4.166, "b": 5.278, "c": 9.131}, "sites": [["La", "1a", 0, 0, 0], ["Sc", "1g", 0, 0.5, 0.5], ["Zn", "1d", 0.5, 0, 0.5], ["Zn", "1f", 0.5, 0.5, 0], ["Zn", "2q", 0, 0, 0.3463], ["Zn", "2r", 0, 0.5, 0.1833], ["Zn", "4v", 0.5, 0.2538, 0.2581]], "relaxed_in": "r²SCAN", "starting_structure": "a calculated one from the Alexandria database"}, "ground_state": {"method": "r²SCAN", "program": "our DFT code", "energy_above_hull_meV_per_atom": 38, "magnetic_order": "none"}, "notes_on_the_results": {"notes": ["Within 1.5 eV of the Fermi level the density of states, per eV and atom and averaged over about 0.1 eV, is highest (0.56) at the upper end of that range. Within 1.5 eV of the Fermi level it is lowest (0.31) at +0.45 eV.", "The rest of the states lies in shells that aren't named, such as most elements' outer s, or in no orbital, as between the atoms. At the Fermi level it is so large that the named shells are a poor description. Most metals' empty p shells aren't projected on, so their neighbours' counts and shares take in part of that weight."]}, "run_times": {"this_property": ["Our DFT code, r²SCAN single point with density of states (12 atoms, 252 k-points, 1,664-point k-mesh for the density of states): 37 s on 16 vCPUs (AMD EPYC)."]}}